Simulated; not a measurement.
{"formula": "SrCo4O8", "space_group": "C2/m", "property": "electronic permittivity and Born charges", "method": {"name": "HSE06 perturbation theory, with the ions held, on the structure from r²SCAN+U (U = 2.3 eV on Co), in its magnetic order", "program": "dft", "known_error": "In our tests of HSE06 on 15 magnetic insulators, beside four in which it gave no value or didn't finish, the electronic permittivity was typically 6% from the measured one, and no crystal's mean error was much over 10%, except in two compounds of Eu, whose values were 20 and 51% too high."}, "notes": ["The indices and the reflectance, at normal incidence, hold well below the gap and above the vibrations, and the polarisability is by Clausius and Mossotti's relation. A single permittivity is a mean over directions, and the single index and the reflectance follow from the mean electronic permittivity. The principal indices are listed lowest first, and the birefringence is their spread.", "Tensors have x along a and y in the plane of a and b, and a Born tensor is that of the atom at its site's listed position, with a row for each direction of the field. An element's sites are numbered in the structure's order.", "The structure's stability wasn't tested in HSE06.", "The remaining notes are on the crystal's structure and ground state.", "In our tests on oxides, the gap in r²SCAN with a U missed measured ones by 0.5 eV on average, and was about as often too wide as too narrow.", "r²SCAN+U can choose the wrong magnetic order, or give one to a crystal that really has none.", "With a U, an order of the d orbitals can distort a crystal far more than it really does."], "caution": "Some of these results are doubtful; see the notes after them.", "structure": {"cell": {"a": 9.692, "b": 5.626, "c": 6.654, "beta": 117.9}, "sites": [["Sr", "2a", 0, 0, 0], ["Co", "2c", 0, 0, 0.5], ["Co", "2d", 0, 0.5, 0.5], ["Co", "4f", 0.25, 0.25, 0.5], ["O", "4i", 0.2214, 0, 0.662], ["O", "4i", 0.2776, 0, 0.3325], ["O", "8j", 0.0327, 0.25, 0.3344]], "relaxed_in": "r²SCAN+U (U = 2.3 eV on Co)", "starting_structure": "a calculated one, made by putting other elements into a structure from the Materials Project or the Crystallography Open Database and relaxing it with the learned potential PET-OMat"}, "values": {"electronic_permittivity": 5.23, "refractive_index": 2.29, "principal_refractive_indices": [1.672, 2.511, 2.566], "birefringence": 0.893, "reflectance_below_the_gap": 0.153, "electronic_polarisability_Å3_per_formula_unit": 22.4, "electronic_permittivity_tensor": [[6.31, 0, 0.09], [0, 6.58, 0], [0.09, 0, 2.8]], "born_charges_e": [{"site": "Sr", "mean": 2.66, "tensor": [[1.76, 0, 0.19], [0, 2.07, 0], [-0.01, 0, 4.16]]}, {"site": "Co1", "mean": 2.39, "tensor": [[3.89, 0, -0.44], [0, 2.69, 0], [-0.18, 0, 0.6]]}, {"site": "Co2", "mean": 2.58, "tensor": [[3.85, 0, -0.29], [0, 3.21, 0], [-0.08, 0, 0.7]]}, {"site": "Co3", "mean": 3.4, "tensor": [[3.92, 0.36, 0.51], [0.58, 5.2, -0.07], [0.26, 0.05, 1.08]]}, {"site": "O1", "mean": -1.82, "tensor": [[-1.91, 0, 0.05], [0, -2.93, 0], [0.08, 0, -0.63]]}, {"site": "O2", "mean": -1.79, "tensor": [[-1.78, 0, -0.2], [0, -2.6, 0], [-0.17, 0, -0.99]]}, {"site": "O3", "mean": -1.8, "tensor": [[-2.49, -0.09, -0.05], [-0.03, -1.83, -0.25], [-0.01, -0.22, -1.09]]}]}, "ground_state": {"method": "r²SCAN+U", "program": "dft", "energy_above_hull_meV_per_atom": 29, "magnetic_order": "antiferromagnetic"}, "notes_on_the_results": {"notes": ["Where the gap without exact exchange is narrow or closed, as it is here, HSE06's electronic permittivity can be far off.", "The remaining notes are on the crystal's structure and ground state.", "The crystal's relaxation began in space group R-3m with 13 atoms in the primitive cell, and didn't keep that symmetry."]}, "run_times": {"this_property": ["HSE06 single point, with its SCF unconverged (13 atoms, 60 k-points, spin-polarised): 3.4 min on 16 vCPUs (Intel Xeon).", "HSE06 single point (13 atoms, 60 k-points, spin-polarised): 17 min on 16 vCPUs (Intel Xeon).", "HSE06 DFPT permittivity and Born charges with their ground state (13 atoms, 60 k-points, further k-points of its own for the field's response, spin-polarised): 7.5 min on 32 vCPUs (AMD EPYC).", "Together these used 9.4 vCPU-hours."]}}